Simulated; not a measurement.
{"formula": "MgGaO(BO3)", "space_group": "Pnma", "property": "refractive index and optical absorption", "method": {"name": "r²SCAN by independent particles, moved to HSE06's gap, without excitons, local fields, phonons or spin–orbit coupling", "program": "dft", "known_error": "In our tests on 54 crystals with direct gaps over 1.2 eV, it missed the refractive index measured below the gap by 3% on average, while Abbe numbers were about a quarter too high, and absorption near the edge was often only half the measured."}, "notes": ["The remaining notes are on the crystal's structure and ground state.", "The gap in r²SCAN is typically 20 to 30% too narrow, by our tests."], "structure": {"cell": {"a": 9.219, "b": 3.061, "c": 9.305}, "sites": [["Mg", "4c", 0.1035, 0.25, 0.1851], ["Ga", "4c", 0.1155, 0.25, 0.5677], ["B", "4c", 0.1657, 0.25, 0.8703], ["O", "4c", 0.008, 0.25, 0.3849], ["O", "4c", 0.0214, 0.25, 0.8706], ["O", "4c", 0.244, 0.25, -0.0002], ["O", "4c", 0.2419, 0.25, 0.7401]], "relaxed_in": "r²SCAN", "starting_structure": "a calculated one from the Materials Project"}, "values": {"refractive_index_at_long_wavelengths": 1.73, "electronic_permittivity": 3.0, "refractive_index_at_589_nm": 1.75, "refractive_index_at_589_nm_by_polarisation": {"along a": 1.77, "along b": 1.73, "along c": 1.75}, "birefringence_at_long_wavelengths": 0.043, "birefringence_at_589_nm": 0.045, "abbe_number": 65, "onset_of_direct_absorption_at_1_per_μm_eV": 5.44, "onset_above_band_gap_eV": 0.15, "onset_of_direct_absorption_at_10_per_μm_eV": 7.08, "direct_absorption_at_589_nm_per_μm": 0, "efficiency_of_an_ideal_solar_cell_0.5_μm_thick_by_direct_absorption_percent": 0.0}, "ground_state": {"method": "r²SCAN", "program": "dft", "energy_above_hull_meV_per_atom": 0, "magnetic_order": "none"}, "notes_on_the_results": {"notes": ["Every transition is moved up by 1.17 eV, which makes the least direct gap 5.31 eV, as in HSE06. That is also its band gap, to within 0.02 eV.", "The transition across r²SCAN's least direct gap, at Γ, is allowed: its Kane energy 2|p|²/m is 1.15 eV, as a mean over polarisations (0.01 along a, 0.00 along b and 3.4 along c). That is summed over the 2 transitions within about 0.03 eV of the lowest.", "Some polarisation reaches 1 per μm at 5.33 eV, and at 6.45 eV all of them do, a spread of 1.13 eV. By axis, it is first reached at 6.45 eV along a, 6.25 eV along b and 5.33 eV along c.", "Up to 12 eV, the mean ε₂, smoothed, has peaks of 1.4 at 8.6 eV and 3.1 at 9.8 eV.", "The onsets share the error of HSE06's gap. In our tests on crystals other than halides to which it gave 4 to 6 eV, HSE06 missed 14 measured band gaps by 0.4 eV on average, nearly always too narrow, and 28 edges of absorption by as much, either way."]}, "run_times": {"this_property": ["HSE06 single point with band energies (28 atoms, 24 k-points, bands at 3 k-points): 23 s on 16 vCPUs (AMD EPYC).", "r²SCAN single point with independent-particle optics, 2 runs (28 atoms, 81 k-points): 19 s (1 k-point for the optics, 42 empty bands) and 6.2 min (66 empty bands) on 4 vCPUs (AMD EPYC).", "Together these used 32 vCPU-minutes."]}}